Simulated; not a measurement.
{"formula": "InAlN2", "space_group": "Pmc2_1", "property": "point defect", "of": {"defect": "Mn on In's site"}, "method": {"name": "HSE06 supercell at one k-point, with the atoms held where r²SCAN left them after a search in PBEsol, and corrected for its size", "program": "VASP 6.6.1, with our DFT code for the band gap and the permittivities, and pydefect 0.10.1 for the correction", "known_error": "Twelve levels of V to Ni in five semiconductors, none an oxide or halide, lay 0.2 eV too near the valence band on average and up to 0.75."}, "notes": ["Charges from +4 to −2 were calculated, in a supercell of 64 atoms whose images lie 10.3 Å apart. There, at one mean-value k-point, away from Γ, VASP relaxed 37 defect structures with PBEsol, and then, with r²SCAN, the best at each charge that the defect held. A relaxation stops, often at its first step in the second functional, once it is predicted to gain under 4 meV more in the first or 8 meV in the second, and that gain is counted. One that runs out of steps may have up to 50 meV left. The size correction (after Kumagai and Oba) uses a static permittivity of 9.6 to 11.0 by axis.", "Only the nearest neighbours are listed, so longer bonds may be left out.", "The remaining notes are on the crystal's structure and ground state.", "The gap in r²SCAN is typically 20 to 30% too narrow, by our tests."], "caution": "Some of these results are doubtful; see the notes after them.", "values": {"host_band_gap_eV": 2.5, "stable_charges": [2, 1, 0, -1], "transition_levels": [{"charges": "+2/+1", "above_valence_band_eV": 0.15, "below_conduction_band_eV": 2.35}, {"charges": "+1/0", "above_valence_band_eV": 0.73, "below_conduction_band_eV": 1.78}, {"charges": "0/-1", "above_valence_band_eV": 1.66, "below_conduction_band_eV": 0.85}]}, "structure": {"cell": {"a": 3.294, "b": 5.771, "c": 5.372}, "sites": [["In", "2a", 0, 0.176, 0], ["Al", "2b", 0.5, 0.3394, 0.4984], ["N", "2a", 0, 0.1893, 0.5937], ["N", "2b", 0.5, 0.3659, 0.1484]], "relaxed_in": "r²SCAN", "starting_structure": "an ordered model of a disordered alloy, made by putting other elements into a structure from the Materials Project or the Crystallography Open Database and relaxing it with the learned potential PET-OMat"}, "ground_state": {"method": "r²SCAN", "program": "our DFT code", "energy_above_hull_meV_per_atom": 39, "magnetic_order": "none"}, "notes_on_the_results": {"notes": ["VASP then ran HSE06 on four of the defect's structures and on the perfect cell, with the atoms held. Those are the states that were stable in r²SCAN or might become so, and the hybrid hasn't tested any other charge. The valence-band top is the perfect cell's highest level, moved by r²SCAN's step from its k-point to the true top, and the gap of 2.5 eV is HSE06's by our DFT code.", "As the Fermi level rises through the gap, the defect's charge goes from +2 to +1, then 0, then −1. (+2/+1) lies 0.15 eV above the valence-band top and 2.35 eV below the conduction-band bottom. (+1/0) lies 0.73 eV above the valence-band top and 1.78 eV below the conduction-band bottom. (0/−1) lies 1.66 eV above the valence-band top and 0.85 eV below the conduction-band bottom.", "Counting from the valence-band top, the study from r²SCAN's energies, in the same gap, has (+2/+1) at 0.66 eV; (+1/0) at 1.24 eV; (0/−1) at 2.05 eV.", "At a charge of +2, with two unpaired electrons and 83% of the atoms' spin on one Mn, it has 4 N at 1.83 to 1.86 Å, where In had 4 N at 2.13 to 2.18 Å. At a charge of +1, with three unpaired electrons and 88% of the atoms' spin on one Mn, it has 4 N at 1.91 to 1.96 Å, where In had 4 N at 2.13 to 2.18 Å. At a charge of 0, with four unpaired electrons and 92% of the atoms' spin on one Mn, it has 4 N at 1.95 to 2.11 Å, where In had 4 N at 2.13 to 2.18 Å. At a charge of −1, with five unpaired electrons and 97% of the atoms' spin on one Mn, it has 4 N at 2.10 to 2.16 Å, where In had 4 N at 2.13 to 2.18 Å.", "Where Mn has a partly filled d or f shell, its levels are less sure, since its structures and spins are r²SCAN's, and a hybrid too can misplace such a shell. That near the valence-band top, and at so high a charge, (+2/+1) may not lie in the gap at all, given the error of the correction for the cell's size.", "HSE06 often makes so wide a gap too narrow, by a few tenths of an eV or, in the widest, by over 2 eV, so levels may lie further from one edge or both than is given, and one just inside the true gap may be missed.", "The remaining notes are on the crystal's structure and ground state.", "Another structure of this formula, one from the Materials Project in space group Pna2_1, lies 26 meV per atom below the crystal."]}, "run_times": {"this_property": ["Our DFT code, r²SCAN single point (8 atoms, 90 k-points): 6 s on 4 vCPUs (AMD EPYC).", "Our DFT code, HSE06 single point with band energies (8 atoms, 108 k-points, bands at 2 k-points): 31 s on 16 vCPUs (AMD EPYC).", "Our DFT code, r²SCAN single point with band energies (8 atoms, 250 k-points, bands at 4 k-points): 8 s on 4 vCPUs (AMD EPYC).", "Our DFT code, r²SCAN DFPT Γ-point phonons, permittivity and Born charges with their ground state (8 atoms, 144 k-points, further k-points of its own for the field's response): 22 s on 16 vCPUs (AMD EPYC).", "pydefect, finite-size charge corrections, 39 runs: 2 to 3 s each on 4 vCPUs (AMD EPYC), summing to 91 s.", "Its runs, timed or not, include those on the perfect crystal, and the semilocal search for the defect's structures."]}}